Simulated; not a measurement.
{"formula": "MgZnSe2", "space_group": "P-4m2", "property": "a dopant's or impurity's charge states, levels and formation energy", "of": {"defect": "F on Se's site"}, "series": ["Guests on Se's site in MgZnSe2 (P-4m2)", "F on Se's site in different crystals"], "results": {"r²SCAN+rVV10": {"method": {"name": "r²SCAN+rVV10 supercell at one k-point, searched from several starting structures in PBEsol, corrected for its size, and set against HSE06's band edges, with the energies of the states that are stable or nearly so from a larger supercell of 96 atoms", "program": "VASP 6.6.1 for the supercells and the alignment of the band edges, and our DFT code for the host's permittivities, gap in HSE06 and competing phases, with our own scripts for the search, the relaxations and the size correction", "known_error": "As it's run here, 16 levels of single donors were 0.12 eV from measured ones on average, or 39% of their mean depth. It gave no value for 4 more, which may be the harder ones. The tests of the method as it's run here weren't blind: the calculation, and our rules for which values count, were refined after results on those cases had been seen, though nothing was fitted to them. With earlier builds and no larger supercell, a blind test missed our pass mark on 20 donors, whose depths were 0.15 eV from measured ones on average (75% of the mean depth). Formation energies were checked only for 8 interstitial 3d metals in Si, and were 0.43 eV (16%) from measured ones on average, and mostly too low.", "formation_energies": "They are VASP's, all raised by 0.04 eV, which is our DFT code's difference from it on single points at a charge of +1, each with its own elements. That is because VASP's PAW files here are lighter."}, "values": {"host_band_gap_in_HSE06_eV": 2.94, "stable_charges": [1, -1], "transition_levels": [{"charges": "+1/-1", "above_valence_band_eV": 2.4, "below_conduction_band_eV": 0.55}], "formation_energy_with_fermi_level_at_valence_band_top_eV": {"+1": -0.28, "-1": 4.51}, "formation_energy_with_fermi_level_in_mid_gap_eV": 1.19, "growth_for_these_energies": {"favours_the_defect": "most", "chemical_potentials_from_elements_at_0_K_eV": {"F": -5.17, "Se": -1.66}, "in_equilibrium_with": ["the phases into which the crystal would decompose, in its place", "elemental Zn", "solid ZnSe from the Materials Project", "solid MgSe from the Materials Project", "solid MgF₂ from the Materials Project"]}}, "bader_charges": {"method": "Bader's partition of r²SCAN+rVV10's density in our DFT code, on VASP's structures and spins, in units of e. They are usually much smaller than formal charges.", "by_the_cell's_charge": {"+1": {"guest": -0.93, "atom_that_it_replaces": -1.25, "nearest_neighbours": [{"element": "Mg", "count": 2, "mean_charge": 1.69, "in_the_perfect_crystal": 1.65}]}, "−1": {"guest": -0.96, "atom_that_it_replaces": -1.25, "nearest_neighbours": [{"element": "Mg", "count": 2, "mean_charge": 1.69, "in_the_perfect_crystal": 1.65}]}}}, "second_code": {"method": "Our DFT code repeated the stable states in r²SCAN+rVV10 as single points on VASP's structures and spins, with its own PAW files and its own energies of the elements. It then searched each for a lower electronic state, with the spin free and the atoms held. The structures, the band edges, any change in a larger supercell and any hydrogen-like estimate are taken from the first calculation, so those aren't checked.", "levels_above_valence_band": {"(+1/−1)": {"VASP_eV": 2.4, "dft_eV": 2.41, "difference_as_percent_of_the_gap": 0.4}}, "formation_energy_from_the_elements_in_mid_gap": {"VASP_eV": -2.36, "dft_eV": -2.32, "difference_as_percent": 1.7}, "search_by_charge": {"+1": "It found no state more than 0.05 eV lower.", "−1": "It found no state more than 0.05 eV lower."}}, "g0w0": {"method": "Our DFT code ran G₀W₀ from r²SCAN, without spin–orbit coupling, on the host's own cell, with a k-mesh of 4×4×3, and on the defect's closed shells, with the supercell's 48 sites and one k-point. A closed shell's quasiparticle gives the level with the atoms held, and our own code corrects that for the cell's size, taking its charge as a point. VASP's energy of the relaxation that follows is added where an electron leaves, and subtracted where one arrives. A level that takes several electrons at once is the mean of its steps. These levels weren't converged in the cell's size or checked against measurements, and a d or f level can depend strongly on the functional from which G₀W₀ starts.", "host's_gap_eV": 3.52, "levels": {"(+1/−1)": {"r²SCAN+rVV10's_level_as_percent_of_HSE06's_gap": 81, "G₀W₀'s_level_above_its_valence_band_eV": 2.83, "as_percent_of_its_gap": 80, "steps": [{"from_charge": 1, "to_charge": 0, "G₀W₀'s_level_with_the_atoms_held_eV": 3.98, "r²SCAN+rVV10's_relaxation_energy_eV": 0.61, "change_in_a_larger_supercell_eV": 0.01}, {"from_charge": -1, "to_charge": 0, "G₀W₀'s_level_with_the_atoms_held_eV": 1.35, "r²SCAN+rVV10's_relaxation_energy_eV": 0.89, "change_in_a_larger_supercell_eV": 0.04}]}}}}, "HSE06": {"method": {"name": "HSE06 supercell at one k-point, with the atoms relaxed from where r²SCAN+rVV10 left them after a search in PBEsol, and corrected for its size, with r²SCAN+rVV10's changes of energy in a larger supercell of 96 atoms", "program": "Our DFT code, after the semilocal runs in VASP 6.6.1, with our own scripts for the search, the relaxations and the size correction", "known_error": "As it's run here, 19 levels of single donors were 0.10 eV from measured ones on average, or 32% of their mean depth. It gave no value for 1 more, which may be the harder ones. The tests of the method as it's run here weren't blind: the calculation, and our rules for which values count, were refined after results on those cases had been seen, though nothing was fitted to them. With an earlier build of VASP, no larger supercell and the atoms held, a blind test missed our pass mark on 20 donors, whose depths were 0.13 eV from measured ones on average (59% of the mean depth)."}, "values": {"host_band_gap_eV": 2.94, "stable_charges": [1, -1], "transition_levels": [{"charges": "+1/-1", "above_valence_band_eV": 2.52, "below_conduction_band_eV": 0.42}]}}, "DD-RSH-CAM": {"method": {"name": "DD-RSH-CAM supercell at one k-point, with the atoms relaxed from where r²SCAN+rVV10 left them after a search in PBEsol, and corrected for its size, with r²SCAN+rVV10's changes of energy in a larger supercell of 96 atoms", "program": "Our DFT code, after the semilocal runs in VASP 6.6.1, with our own scripts for the search, the relaxations and the size correction", "known_error": "As it's run here, 20 levels of single donors were 0.15 eV from measured ones on average, or 50% of their mean depth, and mostly too deep. The tests of the method as it's run here weren't blind: the calculation, and our rules for which values count, were refined after results on those cases had been seen, though nothing was fitted to them. With an earlier build of VASP, no larger supercell and the atoms held, a blind test missed our pass mark on 17 donors, whose depths were 0.19 eV from measured ones on average (79% of the mean depth)."}, "values": {"host_band_gap_eV": 3.75, "stable_charges": [1, -1], "transition_levels": [{"charges": "+1/-1", "above_valence_band_eV": 2.96, "below_conduction_band_eV": 0.79}]}}}, "agreement": "The functionals r²SCAN+rVV10, HSE06 and DD-RSH-CAM agree that this defect can turn positive (a donor level) or negative (an acceptor level), and that it is stable at a charge of +1 and −1. A level counts here however deep it is, and needn't dope the crystal. The one level that can be compared is (+1/−1): r²SCAN+rVV10, HSE06 and DD-RSH-CAM put it 82%, 86% and 79% of the way up their gaps, and differ by 7% of the gap. These results aren't independent: the hybrids start from r²SCAN+rVV10's structures and spins, or from each other's, and try no other charge, and r²SCAN+rVV10 takes HSE06's band edges.", "formation_energy_from_the_elements_in_mid_gap": {"about": "The guest comes from its element at 0 K, and any atom that it replaces returns to its own, so no compound limits their chemical potentials. The Fermi level is in the middle of HSE06's gap, and each method has its own lowest charge there. The elements have r²SCAN's structures and magnetic orders in each method, but for weak moments and moves worth under 0.05 eV, and any change that r²SCAN found in a larger supercell is added in each. Unless it's noted otherwise, the r²SCAN and rev-vdW-DF2 values are VASP's, shifted by our DFT code's difference from it on single points in r²SCAN. The HSE06 value comes from the same code and supercells as its levels, with no dispersion forces. The rev-vdW-DF2 value comes from single points in VASP on r²SCAN's structures and spins, at each charge within 0.5 eV of the lowest in r²SCAN. HSE06's and rev-vdW-DF2's formation energies haven't been checked against measurements.", "r²SCAN+rVV10": {"program": "VASP, shifted towards our DFT code", "charge": 1, "energy_eV": -2.32}, "HSE06": {"program": "our DFT code", "charge": 1, "energy_eV": -2.4, "by_charge_with_fermi_level_at_valence_band_top_eV": {"+1": -3.87, "−1": 1.17}}, "rev-vdW-DF2": {"program": "VASP, shifted towards our DFT code", "charge": 1, "energy_eV": -2.46}, "agreement": {"on_the_sign": "they agree", "spread_eV": 0.14, "spread_as_percent_of_the_mean_size": 6}}, "explaining_quantities": {"about": "These are for the first supercell, and the charges that came out stable, except those whose energy is only an estimate. Each functional relaxes from the last one's structure, and stops once it's predicted to gain under 8 meV more (16 in r²SCAN, after its first step), so distances may be a few hundredths of an Å off its own minimum, or still the last one's. One k-point can split bonds that should be equal, by as much as 6% for a soft centre in a narrow gap, and so a splitting of that size doesn't show a real distortion. A guest's move off its site may be false too. Orbitals are Kohn–Sham ones at the supercell's one k-point, which misses the band edges, and count from that functional's own valence-band top with no correction for the cell's charge, so they aren't transition levels. The nearest atoms needn't all be bonded.", "host_band_edges_on_r²SCAN+rVV10's_structure_with_the_mean_potentials_aligned": {"r²SCAN+rVV10": {"valence_band_top_eV": 0.0, "conduction_band_bottom_eV": 2.42}, "HSE06": {"valence_band_top_eV": -0.35, "conduction_band_bottom_eV": 2.6}}, "host_static_permittivity_in_r²SCAN_principal_values": [7.8, 8.1, 8.1], "r²SCAN+rVV10": {"moments_and_shares": "within VASP's atomic spheres", "nearest_atoms_of_the_replaced_atom_Å": {"Zn": [2.47, 2.47], "Mg": [2.55, 2.55]}, "by_charge": {"+1": {"no_atom_moved_in_this_functional": true, "nearest_atoms_Å": {"Mg": [1.9, 1.91], "Zn": [3.55], "Se": [3.58]}, "guest_off_its_site_Å": 0.87, "largest_move_of_a_host_atom_Å": 0.73, "the_cell's_moment_μB": 0, "highest_filled_orbital": {"eV": -0.25, "percent_on_the_guest": 0}, "lowest_empty_orbital": {"eV": 3.2, "percent_on_the_guest": 1}}, "-1": {"no_atom_moved_in_this_functional": true, "nearest_atoms_Å": {"Mg": [1.88, 1.88], "Zn": [3.12, 3.17]}, "guest_off_its_site_Å": 1.38, "largest_move_of_a_host_atom_Å": 0.85, "the_cell's_moment_μB": 0, "highest_filled_orbital": {"eV": 0.76, "percent_on_the_guest": 3}, "lowest_empty_orbital": {"eV": 3.33, "percent_on_the_guest": 1}}}}, "HSE06": {"moments_and_shares": "Hirshfeld's and Voronoi's, in our DFT code", "nearest_atoms_of_the_replaced_atom_Å": {"Zn": [2.47, 2.47], "Mg": [2.54, 2.54]}, "by_charge": {"+1": {"nearest_atoms_Å": {"Mg": [1.9, 1.9], "Zn": [3.55], "Se": [3.59]}, "guest_off_its_site_Å": 0.86, "largest_move_of_a_host_atom_Å": 0.67, "the_cell's_moment_μB": 0, "highest_filled_orbital": {"eV": -0.27, "percent_on_the_guest": 0}, "lowest_empty_orbital": {"eV": 3.78, "percent_on_the_guest": 4}}, "-1": {"nearest_atoms_Å": {"Mg": [1.88, 1.88], "Zn": [3.13, 3.18]}, "guest_off_its_site_Å": 1.38, "largest_move_of_a_host_atom_Å": 0.84, "the_cell's_moment_μB": 0, "highest_filled_orbital": {"eV": 0.91, "percent_on_the_guest": 4}, "lowest_empty_orbital": {"eV": 3.91, "percent_on_the_guest": 3}}}}, "DD-RSH-CAM": {"moments_and_shares": "Hirshfeld's and Voronoi's, in our DFT code", "nearest_atoms_of_the_replaced_atom_Å": {"Zn": [2.48, 2.48], "Mg": [2.54, 2.54]}, "by_charge": {"+1": {"nearest_atoms_Å": {"Mg": [1.89, 1.89], "Zn": [3.54], "Se": [3.57]}, "guest_off_its_site_Å": 0.86, "largest_move_of_a_host_atom_Å": 0.66, "the_cell's_moment_μB": 0, "highest_filled_orbital": {"eV": -0.28, "percent_on_the_guest": 0}, "lowest_empty_orbital": {"eV": 4.54, "percent_on_the_guest": 7}}, "-1": {"nearest_atoms_Å": {"Mg": [1.85, 1.85], "Zn": [3.13, 3.16]}, "guest_off_its_site_Å": 1.38, "largest_move_of_a_host_atom_Å": 0.79, "the_cell's_moment_μB": 0, "highest_filled_orbital": {"eV": 1.19, "percent_on_the_guest": 4}, "lowest_empty_orbital": {"eV": 4.68, "percent_on_the_guest": 3}}}}}, "structure": {"host": {"relaxed_in": "r²SCAN+rVV10", "relaxed_by": "our DFT code", "cell": {"a": 4.081, "c": 5.816}, "sites": [["Mg", "1a", 0, 0, 0], ["Zn", "1c", 0.5, 0.5, 0.5], ["Se", "2g", 0, 0.5, 0.2628]], "starting_structure": "an ordered model of a disordered alloy, made by putting other elements into a structure from the Materials Project or the Crystallography Open Database and relaxing it with the learned potential PET-OMat"}, "defect_in_r²SCAN+rVV10": {"supercell_vectors_Å": [[-4.081, -8.161, -5.816], [4.081, -8.161, 5.816], [-8.161, 4.081, 5.816]], "the_16_nearest_atoms_from_the_guest_by_charge_Å": {"+1": [["Mg", 0.07, -1.78, -0.66], ["Mg", 0.06, 1.79, -0.65], ["Zn", -2.47, 0.0, 2.55], ["Se", -1.96, -2.04, -2.19], ["Se", -1.95, 2.05, -2.2], ["Se", 2.11, 2.02, -2.14], ["Se", 2.13, -2.02, -2.15], ["Zn", 2.74, 0.01, 2.65], ["Se", 0.13, -3.89, 0.85], ["Se", 0.09, 3.9, 0.86], ["Zn", -1.98, 0.0, -3.58], ["Zn", 2.14, 0.01, -3.55], ["Se", -4.09, 0.01, 0.81], ["Se", 4.28, 0.03, 0.85], ["Mg", -4.0, -2.07, -0.69], ["Mg", -3.99, 2.08, -0.7]], "-1": [["Mg", -0.04, -1.85, -0.29], ["Mg", -0.03, 1.86, -0.26], ["Zn", 1.16, 0.06, 2.89], ["Zn", -1.32, 0.06, 2.89], ["Se", 2.07, -2.05, -1.72], ["Se", 2.05, 2.09, -1.7], ["Se", -2.11, -2.05, -1.75], ["Se", -2.11, 2.09, -1.73], ["Zn", 2.05, 0.02, -3.05], ["Zn", -2.1, 0.03, -3.08], ["Se", 3.74, 0.06, 1.49], ["Se", -3.79, 0.03, 1.46], ["Se", -0.09, -3.87, 1.34], ["Se", 0.0, 3.94, 1.32], ["Se", -0.02, 0.03, -4.44], ["Mg", 4.03, -1.92, -0.08]]}}}, "notes": {"on all the methods": ["Charges from +1 to −1 were calculated, in a supercell of 48 atoms whose images lie 10.8 Å apart. There, at one mean-value k-point, away from Γ, VASP relaxed 46 defect structures with PBEsol, and then, with r²SCAN+rVV10, the best at each charge that the defect held. A relaxation stops, often at its first step in the second functional, once it is predicted to gain under 4 meV more in the first or 8 meV in the second (16 after its first step), and that gain is counted. One that runs out of steps may have up to 50 meV left. The size correction (after Kumagai and Oba) uses a static permittivity of 7.8 to 8.1 by axis. Of the structures in PBEsol, 28 began from random distortions, at charges of +1, 0 and −1. Where PBEsol left other forms near the best there, the lowest few were relaxed in r²SCAN+rVV10 too. Last, five in PBEsol began from the best structure of a nearby charge. That stage found no clearly lower state that is counted.", "Only the nearest neighbours are listed, so longer bonds may be left out.", "Every value leaves out spin–orbit coupling, which in r²SCAN+rVV10 narrows the host's gap by 0.12 eV (5%).", "The host was relaxed with its symmetry kept. On a coarser k-mesh that both codes took, VASP's gap with the supercell's PAW files differs from our DFT code's in HSE06 by −0.015 eV (−0.5%), and in DD-RSH-CAM by −0.023 eV (−0.6%).", "DD-RSH-CAM's share of exact exchange comes from the electronic permittivity in r²SCAN, and wasn't made self-consistent. Fitted to the screening in the random-phase approximation on r²SCAN's bands, its inverse range is 1.19 Å⁻¹.", "The search can still miss a lower structure. In 91 settled defects of a random sample, twelve further random starting structures at each charge that they held lowered the least energy at some Fermi level by over 0.1 eV in 11, in r²SCAN's first supercell. The median of those falls was 0.4 eV (17% of the gap), and the largest 1.9 eV. Counting unstable charges too, 27 of 424 states fell by over 0.1 eV. This record's values include no such further random structures.", "To scale any error here, 0.1 eV is 3.4% of this crystal's gap in HSE06. The tests and other runs of ours that the methods' notes cite mostly used earlier builds of the programs."], "on r²SCAN+rVV10": ["Aligned by the mean electrostatic potential, HSE06's valence-band top lies 0.35 eV below r²SCAN+rVV10's, and its conduction-band bottom 0.17 eV above r²SCAN+rVV10's, whose gap is 2.42 eV with the supercell's settings. Unless it is said below, a deep level stays put while those edges move, so its depth changes by that edge's shift.", "With r²SCAN+rVV10, VASP also relaxed the states that are stable or nearly so in a larger supercell, of 96 atoms whose images lie 14.2 Å apart, and corrected them likewise. That changed their energies by +0.04 eV at +1, +0.05 eV at 0, +0.05 eV at 0 with the electron trapped and +0.09 eV at −1. The results include those changes, while the structures and the relaxation that follows a capture are the first cell's. Any other charge takes the change of the nearest one that was repeated without a trapped carrier. Counting from the valence-band top, the first cell alone gave (+1/−1) at 2.37 eV.", "The level (+1/−1) takes more than one electron at once (negative U), and there the charge 0 lies 0.16 eV higher with its electron self-trapped (and its self-interaction taken out).", "At a charge of +1, it has 2 Mg at 1.90 Å, where Se had 2 Zn at 2.46 Å and 2 Mg at 2.55 Å (of which 2 Zn are now 3.55 to 3.81 Å away), and lies 0.9 Å off the site, and 2 Zn atoms have moved 0.6 to 0.7 Å away from the defect's site. At a charge of −1, it has 2 Mg at 1.88 Å, where Se had 2 Zn at 2.46 Å and 2 Mg at 2.55 Å (of which 2 Zn are now 3.12 to 3.17 Å away), and lies 1.4 Å off the site, and 2 Zn atoms have moved 0.8 to 0.9 Å towards the defect's site.", "These energies put the crystal 29 meV per atom above its competing phases of other formulas, which is within the functional's error, so it is taken as level with them, which narrows the chemical potentials' range or fixes them.", "The following capture's numbers are only for information, and aren't settled, since one of its two states is never stable. At a charge of 0 the defect can capture a hole from the valence-band top, which frees 2.56 eV. The atoms then move, by 7.3 amu^½ Å in mass-weighted distance, and give 1.03 eV to phonons, so the emission peaks at 1.53 eV. Of that relaxation, 0.13 eV is the correction for the cell's size, mostly for the ions' polarisation beyond it. The motion and its forces are only those within the cell. By the forces that set off that motion, the phonons' mean energy is 21 meV, and so the Huang–Rhys factor is 50. That makes the band 0.34 eV wide at half its height in the cold, and 0.56 eV at 300 K. The two states' parabolas cross 0.57 eV up, which is the classical barrier to capture without light. Any error in HSE06's gap passes into these energies. This capture is at the level (+1/0), 2.56 eV above the valence-band top and 0.38 eV below the conduction-band bottom. That isn't among the levels above, since the state at a charge of 0 misses being stable by 0.16 eV where it comes nearest. In that state the electron traps itself. 44% of its orbital is on one Zn, with 32% in all on three Se nearby. The Zn's 3 bonds to Se, of 2.38 Å, lengthen by 0.17 Å. The Zn moves 0.86 Å relative to those neighbours.", "With the Fermi level at the valence-band top, the formation energy is 2.28 eV at a charge of 0. By these runs that charge is never stable.", "F₂ is taken as no richer than at 1000 K and 1 bar, and all else is at 0 K. With the Fermi level less than 0.28 eV above the valence-band top its energy is below zero, so it would form until it had pushed the Fermi level back.", "HSE06 often makes so wide a gap too narrow, by a few tenths of an eV or, in the widest, by over 2 eV, so levels may lie further from one edge or both than is given, and one just inside the true gap may be missed. The edges' error also passes into the formation energies of charged states, and of those with a shallow or localised carrier.", "The chemical potentials rest on energies at 0 K in r²SCAN+rVV10, by our DFT code, of the elements, the host and any competing phases, each relaxed within its symmetry and searched for lower magnetic states in small cells. Those phases were picked from lists of known and predicted crystals by earlier calculations and learned potentials' estimates, so one may have been missed. Unmeasured cells that seem to be only the host with a little of the guest weren't counted."], "on HSE06": ["Our DFT code then relaxed the perfect cell and four of the defect's structures in HSE06, on the same lattice but without dispersion forces. The perfect cell's atoms moved by up to 0.01 Å, which gained 0.00 eV, and the defect's structures were given the same moves beforehand. The valence-band top and the gap of 2.94 eV are HSE06's by our DFT code for the crystal's own cell, whose atoms were relaxed likewise, but on a k-mesh and with its symmetry kept. That hardly changed the gap.", "At each structure's end our DFT code searched for a lower electronic state, with the net spin free. The atoms were held in that search, so it can miss a state that is lower only once they have moved. For the states that count it found none more than 0.03 eV lower.", "With r²SCAN+rVV10, VASP also relaxed the states that are stable or nearly so in a larger supercell, of 96 atoms whose images lie 14.2 Å apart, and corrected them likewise. That changed their energies by +0.04 eV at +1, +0.05 eV at 0 and +0.09 eV at −1. HSE06 wasn't run in that cell, and its energies at those charges are given the same changes. Any other charge takes the change of the nearest one that was repeated without a trapped carrier. Where its own electron is spread and not trapped, that state takes the change of the one without it.", "As the Fermi level rises through the gap, the defect's charge goes from +1 to −1. (+1/−1) lies 2.52 eV above the valence-band top and 0.42 eV below the conduction-band bottom. It takes more than one electron at once (negative U), and there the charge 0 lies 0.38 eV higher by a hydrogen-like estimate.", "Counting from the valence-band top, the study from r²SCAN+rVV10's energies, in the same gap, has (+1/−1) at 2.40 eV.", "At a charge of +1, it has 2 Mg at 1.90 Å, where Se had 2 Zn at 2.47 Å and 2 Mg at 2.55 Å (of which 2 Zn are now 3.55 to 3.74 Å away), and lies 0.9 Å off the site. At a charge of −1, it has 2 Mg at 1.88 Å, where Se had 2 Zn at 2.47 Å and 2 Mg at 2.55 Å (of which 2 Zn are now 3.13 to 3.18 Å away), and lies 1.4 Å off the site, and 2 Zn atoms have moved 0.8 Å towards the defect's site.", "The defect's own relaxation in HSE06 gained 0.01 eV at +1, 0.01 eV at 0 and 0.00 eV at −1.", "HSE06 often makes so wide a gap too narrow, by a few tenths of an eV or, in the widest, by over 2 eV, so levels may lie further from one edge or both than is given, and one just inside the true gap may be missed."], "on DD-RSH-CAM": ["Our DFT code then relaxed the perfect cell and four of the defect's structures in DD-RSH-CAM, on the same lattice but without dispersion forces. The perfect cell's atoms moved by up to 0.02 Å, which gained 0.04 eV, and the defect's structures were given the same moves beforehand. The valence-band top and the gap of 3.75 eV are DD-RSH-CAM's by our DFT code for the crystal's own cell, whose atoms were relaxed likewise, but on a k-mesh and with its symmetry kept. That widened the gap by 0.01 eV. DD-RSH-CAM's share of exact exchange falls from 100% at short range to 19% at long range, which is the inverse of the crystal's electronic permittivity, and is half way between at 0.4 Å.", "At each structure's end our DFT code searched for a lower electronic state, with the net spin free. The atoms were held in that search, so it can miss a state that is lower only once they have moved. For the states that count it found none more than 0.03 eV lower.", "With r²SCAN+rVV10, VASP also relaxed the states that are stable or nearly so in a larger supercell, of 96 atoms whose images lie 14.2 Å apart, and corrected them likewise. That changed their energies by +0.04 eV at +1, +0.05 eV at 0 and +0.09 eV at −1. DD-RSH-CAM wasn't run in that cell, and its energies at those charges are given the same changes. Any other charge takes the change of the nearest one that was repeated without a trapped carrier. Where its own electron is spread and not trapped, that state takes the change of the one without it.", "As the Fermi level rises through the gap, the defect's charge goes from +1 to −1. (+1/−1) lies 2.96 eV above the valence-band top and 0.79 eV below the conduction-band bottom. It takes more than one electron at once (negative U), and there the charge 0 lies 0.42 eV higher.", "Counting from the valence-band top, the study from r²SCAN+rVV10's energies, in HSE06's gap of 2.9 eV, has (+1/−1) at 2.40 eV. That puts (+1/−1) 0.55 eV below HSE06's conduction-band bottom.", "At a charge of +1, it has 2 Mg at 1.89 Å, where Se had 2 Zn at 2.47 Å and 2 Mg at 2.54 Å (of which 2 Zn are now 3.54 to 3.74 Å away), and lies 0.9 Å off the site. At a charge of −1, it has 2 Mg at 1.85 Å, where Se had 2 Zn at 2.47 Å and 2 Mg at 2.54 Å (of which 2 Zn are now 3.13 to 3.16 Å away), and lies 1.4 Å off the site, and 2 Zn atoms have moved 0.7 to 0.8 Å towards the defect's site.", "The defect's own relaxation in DD-RSH-CAM gained 0.02 eV at +1, 0.04 eV at 0 and 0.04 eV at −1.", "The following capture's numbers are only for information, and aren't settled, since one of its two states isn't counted as stable. At a charge of −1 the defect can capture a hole from the valence-band top, which frees 2.55 eV. The atoms then move, by 8.3 amu^½ Å in mass-weighted distance, and give 0.97 eV to phonons, so the emission peaks at 1.57 eV. Of that relaxation, 0.12 eV is the correction for the cell's size, mostly for the ions' polarisation beyond it. The motion and its forces are only those within the cell. By the forces that set off that motion, the phonons' mean energy is 22 meV, and so the Huang–Rhys factor is 44. That makes the band 0.34 eV wide at half its height in the cold, and 0.54 eV at 300 K. The two states' parabolas cross 0.63 eV up, which is the classical barrier to capture without light. Any error in DD-RSH-CAM's gap passes into these energies. This capture is at the level (0/−1), 2.55 eV above the valence-band top and 1.21 eV below the conduction-band bottom. That isn't among the levels above, since the state at a charge of 0 misses being stable by 0.42 eV where it comes nearest. In that state, with one unpaired electron and 51% of the atoms' spin on two Zn, it has 2 Mg at 1.86 Å, where Se had 2 Zn at 2.47 Å and 2 Mg at 2.54 Å (of which 2 Zn are now 3.19 to 3.28 Å away), and lies 1.1 Å off the site."]}, "run_times": ["HSE06 single point, with a search for lower states, in our DFT code (48 atoms): 539 s on 8 vCPUs (AMD EPYC).", "HSE06 relaxation, with a search for lower states, in our DFT code, 5 runs (48 atoms): 383 to 932 s each on 8 vCPUs (AMD EPYC, Intel Xeon).", "HSE06 band edges of the host in our DFT code, 2 runs (4 atoms): 9 to 10 s each on 16 vCPUs (AMD EPYC).", "HSE06 relaxation of the host's own cell in our DFT code (4 atoms): 27 s on 8 vCPUs (Intel Xeon).", "DD-RSH-CAM single point, with a search for lower states, in our DFT code, 2 runs (48 atoms): 453 to 1,104 s each on 8 vCPUs (AMD EPYC, Intel Xeon).", "DD-RSH-CAM relaxation, with a search for lower states, in our DFT code, 5 runs (48 atoms): 594 to 1,938 s each on 8 vCPUs (AMD EPYC, Intel Xeon).", "DD-RSH-CAM band edges of the host in our DFT code, 2 runs (4 atoms): 13 s each on 16 vCPUs (AMD EPYC).", "DD-RSH-CAM relaxation of the host's own cell in our DFT code (4 atoms): 16 s on 8 vCPUs (Intel Xeon).", "HSE06 single point of a reference in our DFT code, 2 runs (2 to 3 atoms): 5 to 26 s each on 8 vCPUs (AMD EPYC).", "r²SCAN+rVV10 single point, with a search for lower states, in our DFT code, 3 runs (48 atoms): 43 to 73 s each on 8 vCPUs (AMD EPYC, Intel Xeon).", "r²SCAN+rVV10 single point of a reference in our DFT code, 2 runs (2 to 3 atoms): 4 to 11 s each on 8 vCPUs (AMD EPYC, Intel Xeon).", "G₀W₀ of the host in our DFT code (4 atoms): 43 s on 16 vCPUs (Intel Xeon).", "G₀W₀ of a doped supercell in our DFT code, 2 runs (48 atoms): 176 to 333 s each on 16 vCPUs (AMD EPYC)."]}